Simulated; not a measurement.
{"formula": "Cs2KSnBr6", "space_group": "I4/m", "property": "magnetic ground state among collinear orders", "method": {"name": "r²SCAN+rVV10", "program": "dft", "known_error": "On insulators without a U in our tests, it told rightly whether a magnet has a net moment or is an antiferromagnet in 124 of 135, missed measured ordered moments by 0.4 μB on average, and gave an order to 9 of 22 that really have none. Its competing phases and elements may have used any of our builds. Put on one zero, their energies agreed within 0.13 meV per atom in nine of ten, but about one magnetic run in fifty ended in another state."}, "notes": ["The moments are spins alone, and a site's is that within a sphere whose radius is about 0.4 of its atom's shortest bond.", "A label such as Br1 counts that element's sites, in the structure's order.", "The values with spin–orbit coupling rest on a further run, with no atom moved and the spins started along c. All the others leave it out."], "caution": "Some of these results are doubtful; see the notes after them.", "structure": {"cell": {"a": 8.037, "c": 11.903}, "sites": [["Cs", "4d", 0, 0.5, 0.25], ["K", "2a", 0, 0, 0], ["Sn", "2b", 0, 0, 0.5], ["Br", "4e", 0, 0, 0.2659], ["Br", "8h", 0.2032, 0.3288, 0]], "relaxed_in": "r²SCAN+rVV10", "starting_structure": "a calculated one from the Open Quantum Materials Database"}, "values": {"magnetic_order": "antiferromagnetic", "kind_of_order_is_decided_in_this_method": true, "net_moment_μB_per_formula_unit": 0.0, "site_moments_μB": {"Sn": [0.24, -0.24], "Br1": [0.07, -0.07], "Br2": [0.08, -0.08]}, "with_spin_orbit": {"sizes_of_spin_moments_μB": {"Sn": 0.24}}, "without_it_on_the_same_k_points": {"sizes_of_spin_moments_μB": {"Sn": 0.24}}, "list_of_orders": [{"order": "the ground state's order (spins opposed in none of the Sn–Sn pairs at 8.04 Å and all at 8.23 Å)", "energy_meV_per_magnetic_atom": -10.5}, {"order": "spins opposed in half of the Sn–Sn pairs at 8.04 Å and half at 8.23 Å", "energy_meV_per_magnetic_atom": -8.6}, {"order": "spins opposed in all of the Sn–Sn pairs at 8.04 Å and half at 8.23 Å", "energy_meV_per_magnetic_atom": -4.7}, {"order": "parallel spins", "energy_meV_per_magnetic_atom": 0}]}, "ground_state": {"method": "r²SCAN+rVV10", "program": "dft", "energy_above_hull_meV_per_atom": 67}, "notes_on_the_results": {"notes": ["By their coarse meshes of k-points, the list's energies can be several meV off.", "Spins are parallel out to 8.04 Å, and opposed in all of the Sn–Sn pairs at 8.23 Å and in none at 11.37 Å. The spins form alternating (001) layers, 6.0 Å apart. With its spins parallel, the net moment is 0.98 μB per formula unit, which counts the spin outside the spheres too.", "This is the lowest state found from five collinear starts. The list's distances and energies, per Sn, are from rougher runs with fewer k-points, on the structure relaxed from parallel spins. With the full k-points, and relaxed only where that promised a gain, this state lies 11.6 meV per Sn below parallel spins. Relaxing this order promised next to no gain, so its structure is the one to which the parallel start relaxed. The list leaves out the state without moments, which lies at +45.", "In r²SCAN+rVV10, a gap as narrow as this crystal's is often half the real one, or less.", "By the formula's charges, its Sn has a partly filled s shell, so in the real crystal those ions may split into two valences, and have no moments. In our tests the lowest forms of BaBiO₃, SrBiO₃ and BiO₂ had two Bi sites and no moments."]}}